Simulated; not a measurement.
{"formula": "NbWIrPt", "space_group": "Pmmm", "property": "Bader charges", "method": {"name": "r²SCAN, with Bader's analysis of the density", "program": "our DFT code", "known_error": "In our tests on over 100 crystals, our DFT code's and VASP's mean charges of an element differed by 0.01 e in the median, and by about 0.3 e at most, in perchlorates, where our DFT code's match a calculation with all the electrons."}, "notes": ["A Bader charge is not an oxidation state: in a salt it's usually smaller, and in an alloy it also counts how the atoms share the space.", "Our own script averages the atoms' charges, and gives any maximum of the density on a bond between two like atoms of a non-metal or metalloid to those atoms.", "Electrons between the atoms, as in an electride, count as an atom's unless the density has a maximum there.", "The values leave out spin–orbit coupling."], "values": {"mean_charges_e": {"Nb": 1.33, "W": 0.7, "Ir": -0.96, "Pt": -1.07}, "mean_basin_volumes_Å3": {"Nb": 12.0, "W": 14.3, "Ir": 17.8, "Pt": 17.8}}, "structure": {"cell": {"a": 3.926, "b": 3.937, "c": 4.003}, "sites": [["Nb", "1a", 0, 0, 0], ["W", "1f", 0.5, 0.5, 0], ["Ir", "1g", 0, 0.5, 0.5], ["Pt", "1d", 0.5, 0, 0.5]], "relaxed_in": "r²SCAN", "starting_structure": "a calculated one from the Alexandria database"}, "ground_state": {"method": "r²SCAN", "program": "our DFT code", "energy_above_hull_meV_per_atom": 67, "magnetic_order": "none"}, "run_times": {"this_property": ["Our DFT code, r²SCAN single point with Bader charges (4 atoms, 3,380 k-points): 39 s on 4 vCPUs (AMD EPYC)."]}}